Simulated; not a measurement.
{"formula": "Rh2IrIn4", "space_group": "R-3m", "property": "Bader charges", "method": {"name": "r²SCAN, with Bader's analysis of the density", "program": "our DFT code", "known_error": "In our tests on over 100 crystals, our DFT code's and VASP's mean charges of an element differed by 0.01 e in the median, and by about 0.3 e at most, in perchlorates, where our DFT code's match a calculation with all the electrons."}, "notes": ["Sites are numbered by element in the order of the structure's list, and are given only where an element's atoms differ by 0.05 e or more.", "A Bader charge is not an oxidation state: in a salt it's usually smaller, and in an alloy it also counts how the atoms share the space.", "Our own script averages the atoms' charges, and gives any maximum of the density on a bond between two like atoms of a non-metal or metalloid to those atoms.", "Electrons between the atoms, as in an electride, count as an atom's unless the density has a maximum there.", "The values leave out spin–orbit coupling."], "values": {"mean_charges_e": {"Rh": -0.81, "Ir": -0.93, "In": 0.64}, "charges_of_unlike_sites_e": {"In1": 0.57, "In2": 0.71}, "mean_basin_volumes_Å3": {"Rh": 19.5, "Ir": 20.0, "In": 17.4}}, "structure": {"cell": {"a": 4.517, "c": 21.824}, "sites": [["Rh", "6c", 0, 0, 0.2535], ["Ir", "3a", 0, 0, 0], ["In", "6c", 0, 0, 0.1288], ["In", "6c", 0, 0, 0.3801]], "relaxed_in": "r²SCAN", "starting_structure": "a calculated one from the Alexandria database"}, "ground_state": {"method": "r²SCAN", "program": "our DFT code", "energy_above_hull_meV_per_atom": 38, "magnetic_order": "none"}, "run_times": {"this_property": ["Our DFT code, r²SCAN single point with Bader charges (7 atoms, 864 k-points): 16 s on 4 vCPUs (AMD EPYC)."]}}